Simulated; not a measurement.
{"formula": "C8H8AgN3O3", "space_group": "P-1", "property": "band gap under pressure", "method": {"name": "r²SCAN+rVV10, from cells of slightly less and more volume with the shape and atoms relaxed, at 0 K", "program": "dft", "known_error": "In our tests of r²SCAN on nine mostly stiff crystals without moments, the gap's dE/d ln V was on average 1.0 eV from the measured one and its dE/dP 7 meV per GPa, though a soft crystal's error per GPa can be many times that."}, "notes": ["Its molecules, chains or layers are only weakly bound to one another, so the modulus, and any slope per GPa, is rough.", "The remaining notes are on the crystal's structure and ground state.", "r²SCAN+rVV10 puts Cu's and Ag's filled d levels too high, so such a compound's gap is typically 0.6 to 1.1 eV too narrow, and can close."], "caution": "Some of these results are doubtful; see the notes after them.", "structure": {"cell": {"a": 6.691, "b": 8.008, "c": 9.38, "alpha": 70.16, "beta": 73.38, "gamma": 73.57}, "sites": [["Ag", "2i", 0.0315, 0.3492, 0.1977], ["C", "2i", 0.1851, 0.3068, 0.5006], ["C", "2i", 0.2336, 0.0723, 0.9868], ["C", "2i", 0.2343, 0.908, 0.1036], ["C", "2i", 0.3149, 0.0775, 0.8301], ["C", "2i", 0.3206, 0.3455, 0.588], ["C", "2i", 0.3178, 0.7519, 0.0572], ["C", "2i", 0.4066, 0.9196, 0.7834], ["C", "2i", 0.4039, 0.758, 0.8995], ["O", "2i", 0.0937, 0.1748, 0.568], ["O", "2i", 0.1847, 0.4084, 0.3656], ["O", "2i", 0.1986, 0.8123, 0.575], ["N", "2i", 0.1584, 0.2469, 0.9941], ["N", "2i", 0.1857, 0.3559, 0.8536], ["N", "2i", 0.2799, 0.257, 0.7528], ["H", "2i", 0.0946, 0.8225, 0.5137], ["H", "2i", 0.1661, 0.904, 0.224], ["H", "2i", 0.1773, 0.9347, 0.5829], ["H", "2i", 0.2906, 0.4907, 0.5729], ["H", "2i", 0.3153, 0.6223, 0.1447], ["H", "2i", 0.4882, 0.2985, 0.5376], ["H", "2i", 0.4741, 0.9228, 0.6632], ["H", "2i", 0.4692, 0.6324, 0.8676]], "relaxed_in": "r²SCAN+rVV10", "starting_structure": "a measured one from the Crystallography Open Database"}, "values": {"gap_slope_with_pressure_meV_per_GPa": -9.4, "gap_slope_with_log_volume_eV": 0.18, "least_direct_gap_slope_with_log_volume_eV": 0.18, "hydrostatic_bulk_modulus_GPa": 19.5}, "ground_state": {"method": "r²SCAN+rVV10", "program": "dft", "energy_above_hull_meV_per_atom": 258, "band_gap_eV": 2.79, "magnetic_order": "none"}, "notes_on_the_results": {"notes": ["With 2% less and more volume (steps of 0.02 in ln V), and the shape and atoms relaxed, the pressure changes by +0.42 and −0.36 GPa, which is a bulk modulus of 19.5 GPa. Each 1% of volume changes a by 0.70%, b by 0.35% and c by 0.02%, and the angles too.", "The r²SCAN+rVV10 gap changes by −4 meV when squeezed and by +4 meV when stretched, so dE/d ln V is 0.18 eV and dE/dP is −9.4 meV per GPa.", "The gap stays direct, so the least direct gap has nearly the same slope.", "A slope of under 1 eV in the volume is within the method's error, so even its sign is unsure.", "The remaining notes are on the crystal's structure and ground state.", "Its volume ends 5% smaller than in the measured structure from which it began. The calculation leaves out thermal and zero-point expansion."]}, "run_times": {"this_property": ["r²SCAN+rVV10 relaxation in a fixed cell, 11 runs (46 atoms, 100 k-points): from 24 s (1 step) to 1.8 min (9 steps) on 16 vCPUs (AMD EPYC), summing to 13 min.", "r²SCAN+rVV10 single point with band energies, 3 runs (46 atoms, 24 k-points): from 16 s to 17 s (both of those: bands at 76 k-points) on 16 vCPUs (AMD EPYC), summing to 49 s.", "Together these used 3.6 vCPU-hours."]}}